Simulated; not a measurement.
{"series": "Loss of a proton from Co(II) with n × 5-aminotetrazolate, at a net charge of +2 − n", "what_changes": "the number of ligands, n", "about": "These values are gathered from the members' own records, and the series may have further members that aren't given here. A pair of members is compared in the methods that have both. The methods disagree on it if two put it in opposite orders, each by more than any stated margin, and it's otherwise too close to tell if one is within that margin. Signs are counted likewise. A percentage is null where the mean size is within the margin. Agreement between methods doesn't show that they're right.", "quantities": [{"quantity": "pKa, with 12 outer waters", "methods_and_checks": ["Single points in def2-TZVPD and SMD water, with any CCSD(T) in a local approximation (DLPNO) and near its basis limit, on B3LYP-D4's structures and vibrations of the lowest forms that a learned potential proposed, at 25 °C. Any CCSD(T) has ωB97M-V's outer waters. All methods share their arrangements, which scatter by about 6 kJ/mol a solute, so small differences between members may be chance. Against 183 pKa values of complexes and oxoacids that were measured, or follow from measured constants, ωB97M-V's values with 12 outer waters were 1.6 powers of ten off on average (26% of their mean size), with a mean error of −0.3. The other methods' average misses were: PBE0-D3(BJ) 2.2, r²SCAN-D4 2.6, CCSD(T) 2.1 (on 81). Between like-charged cases that differ only in the ion or the ligand, the 1548 changes were off by 55% of their measured mean size, and 90% of the 1221 of a power of ten or more had the right sign. Within one oxidation state, the 563 changes were off by 80% of their measured mean size, and 85% of the 362 of a power of ten or more had the right sign. The check of ωB97M-V, whose marks were 2 powers of ten, 50% and 85%, was missed. "], "members": [{"member": "n = 1", "note": "[Co(CH₂N₅)(H₂O)₅]⁺ ⇌ [Co(CH₂N₅)(OH)(H₂O)₃] + H₂O + H⁺.", "ωB97M-V": 12.5, "PBE0-D3(BJ)": 8.1, "r²SCAN-D4": 8.9}, {"member": "n = 2", "note": "[Co(CH₂N₅)₂(H₂O)₄] ⇌ [Co(CH₂N₅)₂(OH)(H₂O)]⁻ + 2 H₂O + H⁺.", "ωB97M-V": 11.7, "PBE0-D3(BJ)": 5.8, "r²SCAN-D4": 6.8}], "agreement": {"margin": 0.5, "all methods": {"on_each_member's_sign": {"agree": 2, "disagree": 0}, "on_each_pair's_order": {"agree": 1, "disagree": 0}}, "PBE0-D3(BJ) against ωB97M-V": {"on_each_member's_sign": {"agree": 2, "disagree": 0}, "on_each_pair's_order": {"agree": 1, "disagree": 0}, "mean_difference": -5.15, "mean_absolute_difference_as_percent_of_the_mean_size": 42.6, "mean_absolute_difference_in_changes_between_members_as_percent_of_their_mean_size": 187.5}, "r²SCAN-D4 against ωB97M-V": {"on_each_member's_sign": {"agree": 2, "disagree": 0}, "on_each_pair's_order": {"agree": 1, "disagree": 0}, "mean_difference": -4.25, "mean_absolute_difference_as_percent_of_the_mean_size": 35.1, "mean_absolute_difference_in_changes_between_members_as_percent_of_their_mean_size": 162.5}}}, {"quantity": "pKa, with no outer waters", "methods_and_checks": ["Single points in def2-TZVPD and SMD water, with any CCSD(T) in a local approximation (DLPNO) and near its basis limit, on B3LYP-D4's structures and vibrations of the lowest forms that a learned potential proposed, at 25 °C. Each species' form was chosen by ωB97M-V, allowing for outer waters, and so needn't be its lowest without them, or in another method. Against 184 pKa values of complexes and oxoacids that were measured, or follow from measured constants, ωB97M-V's values with no outer waters were 3.7 powers of ten off on average (61% of their mean size), with a mean error of −1.6. The other methods' average misses were: PBE0-D3(BJ) 3.7, r²SCAN-D4 3.6, LC-ωPBE-D3(BJ) 3.8, CCSD(T) 4.3 (on 98). Between like-charged cases that differ only in the ion or the ligand, the 1583 changes were off by 91% of their measured mean size, and 87% of the 1256 of a power of ten or more had the right sign. Within one oxidation state, the 564 changes were off by 118% of their measured mean size, and 85% of the 363 of a power of ten or more had the right sign. The check of ωB97M-V, whose marks were 2 powers of ten, 50% and 85%, was missed. "], "members": [{"member": "n = 1", "note": "[Co(CH₂N₅)(H₂O)₅]⁺ ⇌ [Co(CH₂N₅)(OH)(H₂O)₃] + H₂O + H⁺.", "ωB97M-V": 9.2, "PBE0-D3(BJ)": 10.7, "r²SCAN-D4": 9.1, "LC-ωPBE-D3(BJ)": 10.4}, {"member": "n = 2", "note": "[Co(CH₂N₅)₂(H₂O)₄] ⇌ [Co(CH₂N₅)₂(OH)(H₂O)]⁻ + 2 H₂O + H⁺.", "ωB97M-V": 7.8, "PBE0-D3(BJ)": 8.5, "r²SCAN-D4": 7.7, "LC-ωPBE-D3(BJ)": 7.8}], "agreement": {"margin": 0.5, "all methods": {"on_each_member's_sign": {"agree": 2, "disagree": 0}, "on_each_pair's_order": {"agree": 1, "disagree": 0}}, "PBE0-D3(BJ) against ωB97M-V": {"on_each_member's_sign": {"agree": 2, "disagree": 0}, "on_each_pair's_order": {"agree": 1, "disagree": 0}, "mean_difference": 1.1, "mean_absolute_difference_as_percent_of_the_mean_size": 12.9, "mean_absolute_difference_in_changes_between_members_as_percent_of_their_mean_size": 57.1}, "r²SCAN-D4 against ωB97M-V": {"on_each_member's_sign": {"agree": 2, "disagree": 0}, "on_each_pair's_order": {"agree": 1, "disagree": 0}, "mean_difference": -0.1, "mean_absolute_difference_as_percent_of_the_mean_size": 1.2, "mean_absolute_difference_in_changes_between_members_as_percent_of_their_mean_size": 0.0}, "LC-ωPBE-D3(BJ) against ωB97M-V": {"on_each_member's_sign": {"agree": 2, "disagree": 0}, "on_each_pair's_order": {"agree": 1, "disagree": 0}, "mean_difference": 0.6, "mean_absolute_difference_as_percent_of_the_mean_size": 7.1, "mean_absolute_difference_in_changes_between_members_as_percent_of_their_mean_size": 85.7}}}]}